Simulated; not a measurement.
{"formula": "KAgHgBr6", "space_group": "P1", "property": "electric field gradients and quadrupole couplings", "method": {"name": "r²SCAN+rVV10", "program": "dft", "known_error": "These runs use's own PAW data, which differ from the ground state's."}, "notes": ["The gradients are for atoms at rest. Vzz is the tensor's principal value of largest size. A coupling is the size of eQVzz/h, for the isotope's tabulated quadrupole moment Q (Stone, IAEA, INDC(NDS)-0833, 2021). A site's number counts its element's sites in the structure's order.", "Spin–orbit coupling is left out, which can move the gradients at and beside Hg. In our tests it moved some heavy elements' by next to nothing, and Bi's in Bi₂Se₃ by over half.", "We haven't compared a gradient at Hg with measurement, so the known error doesn't cover it.", "The remaining notes are on the crystal's structure and ground state.", "The gap of a halide in r²SCAN+rVV10 is typically 25 to 35% too narrow, by our tests."], "caution": "Some of these results are doubtful; see the notes after them.", "structure": {"cell": {"a": 5.227, "b": 7.322, "c": 7.73, "alpha": 78.55, "beta": 84.23, "gamma": 74.64}, "sites": [["K", "1a", 0, 0, 0], ["Ag", "1a", 1.0076, 0.5452, 0.4315], ["Hg", "1a", 0.5042, 0.0489, 0.5102], ["Br", "1a", 0.3224, 0.4998, 0.1089], ["Br", "1a", 0.4175, 0.2179, 0.7659], ["Br", "1a", 0.6606, 0.6177, 0.9027], ["Br", "1a", 0.5613, 0.8441, 0.2797], ["Br", "1a", 1.0278, 0.7539, 0.6628], ["Br", "1a", 0.9437, 0.2353, 0.353]], "relaxed_in": "r²SCAN+rVV10", "starting_structure": "a calculated one from the Alexandria database"}, "values": {"sites": {"K": {"Vzz_1e21_V_per_m2": -1.15, "asymmetry": 0.57, "isotope": "39K", "quadrupole_coupling_size_MHz": 1.67, "highest_NQR_line_MHz": 0.879}, "Ag": {"Vzz_1e21_V_per_m2": -11.2, "asymmetry": 0.5}, "Hg": {"Vzz_1e21_V_per_m2": -45.2, "asymmetry": 0.32, "Vzz_axis": "towards a neighbouring Br", "isotope": "201Hg", "quadrupole_coupling_size_MHz": 423, "highest_NQR_line_MHz": 215}, "Br1": {"Vzz_1e21_V_per_m2": 74.5, "asymmetry": 0.15, "isotope": "79Br", "quadrupole_coupling_size_MHz": 556, "highest_NQR_line_MHz": 279}, "Br2": {"Vzz_1e21_V_per_m2": 45.3, "asymmetry": 0.04, "isotope": "79Br", "quadrupole_coupling_size_MHz": 338, "highest_NQR_line_MHz": 169}, "Br3": {"Vzz_1e21_V_per_m2": 102, "asymmetry": 0.06, "isotope": "79Br", "quadrupole_coupling_size_MHz": 764, "highest_NQR_line_MHz": 382}, "Br4": {"Vzz_1e21_V_per_m2": 38.8, "asymmetry": 0.24, "isotope": "79Br", "quadrupole_coupling_size_MHz": 290, "highest_NQR_line_MHz": 146}, "Br5": {"Vzz_1e21_V_per_m2": -23.1, "asymmetry": 0.8, "isotope": "79Br", "quadrupole_coupling_size_MHz": 172, "highest_NQR_line_MHz": 94.8}, "Br6": {"Vzz_1e21_V_per_m2": 21.3, "asymmetry": 0.28, "isotope": "79Br", "quadrupole_coupling_size_MHz": 159, "highest_NQR_line_MHz": 80.5}}}, "ground_state": {"method": "r²SCAN+rVV10", "program": "dft", "energy_above_hull_meV_per_atom": 57, "magnetic_order": "none"}, "notes_on_the_results": {"notes": ["Where the asymmetry is near 1, Vzz's sign and axis say little.", "The remaining notes are on the crystal's structure and ground state.", "The crystal's relaxation moved far from the starting structure."]}, "run_times": {"this_property": ["r²SCAN+rVV10 single point with electric field gradients (9 atoms, 140 k-points): 28 s on 4 vCPUs (Intel Xeon)."]}}